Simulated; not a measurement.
{"property": "migration barrier of a dopant or an impurity", "host": "MgO", "host_structure": "rock-salt", "guest": "Co", "defect": "interstitial Co", "charge": 1, "unpaired_electrons": 2, "choice_of_charge": "A rough first look in r²SCAN tried the charges +3, +2, +1 and 0. This one was taken as the lowest of those over part of the gap. It needn't be the stable one at a given Fermi level.", "definition": "The highest point of the lowest path that was found on which the guest can travel without end in at least one direction, counted from the defect's lowest form (a form is a relaxed local minimum), at a fixed charge and spin. As for diffusion in equilibrium, the path needn't pass through that form, though a guest that starts there has to get out of it first. The guest may take a host atom's site while that atom stays beside it (within 3.3 Å for the lowest form, unless the path has a lower one, and about 4.7 Å on the way, or 0.3 Å more in the larger cell). It leaves out the energy to form the defect, and any trapping at others.", "method": "Plane-wave PAW DFT in our DFT code, on the host's r²SCAN lattice, with the supercell fixed and all atoms free. Forms were relaxed from many starts and joined by climbing-image elastic bands, in r²SCAN at 420 eV, in 128 sites with one mean-value k-point. The search then went on from its low forms and hops in 250 sites with the Γ point. In all it took 88 relaxations and 45 bands in r²SCAN. r²SCAN's barrier is from single points on the deciding structures, at 520 eV with one mean-value k-point. HSE06's adds to each of those the change from r²SCAN to HSE06 in the 128-site cell, where both relaxed the forms and the bands. HSE06 had no search of its own. The number of unpaired electrons was held, and a path on which it changes could be lower. A charged cell has a uniform background, and no correction, which would nearly cancel in a barrier. There is no zero-point, thermal, spin–orbit or added dispersion term.", "known_errors": "Against measured barriers of interstitials, r²SCAN missed 13 in covalent semiconductors, mostly silicon, by 0.11 eV on average (at worst 0.75 too low); 5 of H, Li and He in TiO₂, SnO₂ and In₂O₃ by 0.42 eV on average (at worst 1.15 too low); and 10 loosely measured ones, most in nitrides, by 0.43 eV on average (at worst 1.15 too low). HSE06 did about as well. None was of a halogen or in HfO₂, ZrO₂ or Al₂O₃, and a measured barrier can include trapping or be along a harder direction. The search can miss a lower form or path. A second one, with other random starts and twice the effort, moved 3 of 97 barriers by over 0.1 eV. VASP, on the same structures, came within 0.02 eV of 18 r²SCAN barriers of closed-shell defects in hosts with a gap, on average, and 0.11 at worst.", "migration_barrier_eV": {"r2SCAN": 0.28, "HSE06": 0.28}, "r2SCAN_barrier_is_for_travel": "in all three dimensions", "directions": {"about": "These are r²SCAN's as relaxed, and those by extent count from form A. Directions and planes are in the conventional cell, and stand for their equivalents, which together may span more dimensions than one path does. All but the lowest had a lighter search, and so are upper bounds.", "r2SCAN_barriers_by_extent_of_travel_eV": {"in all three dimensions": 0.29}}, "path": {"about": "Structures and energies here are r²SCAN's as relaxed, before the final single points, and energies count from form A. A letter stands for all of a form's copies by symmetry, and a hop may be taken either way. Up to five of the lowest forms are listed, with those on the path. Other atoms than those named may lie well off their sites.", "forms": {"A": {"r2SCAN_energy_eV": 0.0, "is": "Co between the sites. Nearest to the guest are 1 O at 1.73 Å and 3 O at 2.08 Å."}, "B": {"r2SCAN_energy_eV": 0.12, "is": "Co between the sites. Nearest to the guest are 3 O at 1.88 Å and 1 Mg at 2.11 Å."}, "C": {"r2SCAN_energy_eV": 0.24, "is": "Co between the sites. Nearest to the guest are 2 O at 1.81 Å, 2 Mg at 2.11 to 2.15 Å and 1 O at 2.19 Å."}}, "hops": [{"hop": 1, "between": ["A", "C"], "largest_moves": "Co by 1.2 Å", "r2SCAN_energies_along_it_eV": [0.0, 0.08, 0.24, 0.29, 0.24], "is_the_highest": true, "its_moments_or_occupations_change_on_the_way": true}, {"hop": 2, "between": ["A", "C"], "largest_moves": "Co by 0.6 Å", "r2SCAN_energies_along_it_eV": [0.0, 0.03, 0.12, 0.24, 0.24]}], "a_sequence_of_hops_that_repeats": [1, 2], "at_the_highest_saddle": "Nearest to the guest are 2 O at 1.79 Å and 2 Mg at 2.11 Å."}, "r2SCAN_as_relaxed_by_sites_in_the_supercell_eV": {"128": 0.31, "250": 0.28, "128, for the larger cell's form and saddle": 0.32}, "structures": {"about": "The cells are the host's r²SCAN ones. The atoms are those within 4.5 Å of the guest, in Å from it, as r²SCAN relaxed them. The saddle needn't lie beside the lowest form.", "space_group": "Fm-3m (225)", "conventional_cell_ang": [[4.204, 0.0, 0.0], [0.0, 4.204, 0.0], [0.0, 0.0, 4.204]], "supercell_ang": [[0.0, 10.511, 10.511], [10.511, 0.0, 10.511], [10.511, 10.511, 0.0]], "lowest_form": ["Co 0.00 0.00 0.00", "O 1.00 -1.00 1.00", "O 0.73 1.38 -1.38", "O -1.38 -0.73 -1.38", "O -1.38 1.38 0.73", "Mg 0.97 -0.97 -1.69", "Mg 0.97 1.69 0.97", "Mg -1.69 -0.97 0.97", "Mg -1.43 1.43 -1.43", "Mg 2.94 -0.78 0.78", "Mg 0.78 -2.94 0.78", "Mg 0.78 -0.78 2.94", "O 2.90 -0.78 -1.37", "O 2.90 1.37 0.78", "O 0.78 -2.90 -1.37", "O -1.38 -2.90 0.78", "O 0.78 1.37 2.90", "O -1.38 -0.78 2.90", "Mg 2.86 1.34 -1.34", "Mg -1.35 -2.86 -1.34", "Mg -1.35 1.34 2.86", "O 0.77 -0.77 -3.55", "O 0.77 3.55 0.77", "O -3.55 -0.77 0.77", "Mg 0.75 1.36 -3.48", "Mg 0.75 3.48 -1.36", "Mg -1.36 -0.75 -3.48", "Mg -1.36 3.48 0.75", "Mg -3.48 -0.75 -1.36", "Mg -3.48 1.36 0.75", "O -1.35 1.35 -3.47", "O -1.35 3.47 -1.35", "O -3.47 1.35 -1.35", "O 2.91 -2.91 0.76", "O 2.91 -0.76 2.91", "O 0.76 -2.91 2.91", "Mg 2.91 -2.91 -1.34", "Mg 2.91 1.34 2.91", "Mg -1.34 -2.91 2.91"], "highest_saddle": ["Co 0.00 0.00 0.00", "O 1.27 -1.27 0.00", "O -1.27 1.27 0.00", "Mg -1.49 -1.49 -0.07", "Mg 1.49 1.49 0.07", "O 1.05 1.05 -1.97", "O -1.05 -1.05 1.97", "Mg 1.09 -1.11 -2.11", "Mg -1.11 1.09 -2.11", "Mg 1.11 -1.09 2.11", "Mg -1.09 1.11 2.11", "O -1.12 -1.12 -2.09", "O 1.12 1.13 2.09", "Mg 1.08 -3.25 0.00", "Mg 3.25 -1.08 0.00", "Mg -3.25 1.08 0.00", "Mg -1.08 3.25 0.00", "O -1.09 -3.31 -0.01", "O 3.31 1.09 0.01", "O -3.31 -1.09 -0.01", "O 1.09 3.31 0.01", "O 3.18 -1.05 -2.10", "O -1.05 3.18 -2.10", "O 1.05 -3.18 2.11", "O -3.18 1.05 2.11", "O 1.05 -3.18 -2.10", "O -3.18 1.05 -2.10", "O 3.18 -1.05 2.11", "O -1.05 3.18 2.11", "Mg 1.04 3.21 -2.11", "Mg 3.21 1.04 -2.11", "Mg -1.04 -3.21 2.11", "Mg -3.21 -1.04 2.11", "Mg -1.06 -3.23 -2.15", "Mg -3.23 -1.06 -2.15", "Mg 3.23 1.06 2.15", "Mg 1.06 3.23 2.15", "O 1.04 -1.05 -4.17", "O -1.05 1.04 -4.17", "O 1.05 -1.04 4.17", "O -1.04 1.05 4.17", "Mg 1.05 1.05 -4.19", "Mg -1.05 -1.05 4.19", "Mg -1.07 -1.07 -4.19", "Mg 1.07 1.07 4.19"]}, "warnings_in_any_run_including_those_set_aside": {"cutoff_below_recommended": "The cutoff of 420 eV is below the recommended 500 eV.", "changed_orbitals": "An atom's p, d or f electrons moved to other orbitals or atoms between two SCF runs.", "neb_electronic_states": "The barrier may be based on energies from two different electronic states.", "barrier_in_doubt": "The path is highest at an end point, so it has no barrier, to the accuracy of force_tolerance.", "neb_end_point": "The last end point is at least 0.260 eV higher than another geometry on the same side of the energy maximum, so the barrier from this end point is underestimated.", "band_order_not_read": "Two electronic states cross at the path's highest point."}, "run_times": ["a first look at one charge, with several r²SCAN relaxations side by side, in our DFT code (129 atoms): 478 s on 16 vCPUs (AMD EPYC).", "a stretch of the search, which is many r²SCAN relaxations and elastic bands, in our DFT code, 7 runs (129 to 251 atoms): 2,326 to 9,049 s each on 16 vCPUs (AMD EPYC, Intel Xeon).", "r²SCAN single point, in our DFT code, 4 runs (129 atoms): 17 to 42 s each on 16 vCPUs (AMD EPYC).", "r²SCAN single point, at the higher cutoff and on the finer mesh, in our DFT code, 4 runs (251 atoms): 134 to 205 s each on 16 vCPUs (AMD EPYC).", "relaxations in r²SCAN and then in HSE06, in our DFT code, 2 runs (129 atoms): 331 to 378 s each on 16 vCPUs (AMD EPYC).", "elastic bands in r²SCAN and then in HSE06, with their ends' relaxations, in our DFT code, 2 runs (129 atoms): 1,512 to 2,473 s each on 16 vCPUs (AMD EPYC).", "HSE06 single point, in our DFT code (129 atoms): 410 s on 16 vCPUs (AMD EPYC)."]}